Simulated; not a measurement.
{"material": "amorphous Ta₅₁Cu₂₇N₂₂", "nominal_atomic_percent": {"Cu": 27.0, "N": 22.0, "Ta": 51.0}, "how_its_cells_were_made": "The learned potential PET-MAD-S 1.6 cooled 6 melts of about 100 atoms (starting temperature 3800 to 4300 K) at 84 to 95 K/ps, with its pressure corrected to DFT's, to 45% of their starting temperature, and then to 300 K in a few ps. VASP, in r²SCAN at one k-point, without spin, then relaxed each glass's atoms and volume at 0 K. Springs keep nitrogen atoms from pairing while a cell is hot, so a real melt might lose that nitrogen as gas. So fast a quench leaves more disorder than a real glass has, and the composition may really crystallise or unmix.", "cells": 6, "density": {"method": "The volume that VASP's r²SCAN gave after the learned potential's quench.", "known_error": "Against 31 measured amorphous metals it was 3% high on average, and its root-mean-square error in a change was 9%.", "g_per_cm3": 13.5}, "resistivity": {"method": "Calculated by the Kubo–Greenwood formula, in r²SCAN without spin, by our plane-wave PAW DFT code, at 500 eV on a shifted 3×3×3 mesh. The formula's delta function is broadened to a half-width of 0.1 eV at 1/e of its height. The cells' conductivities are averaged over the axes and then over the cells. The structure is VASP's relaxed one, with no thermal motion, so the temperature enters only by the Fermi function. Spin–orbit coupling, localisation beyond the cell, and a real sample's impurities, voids and surfaces are left out.", "known_error": "It narrowly missed our bar on 93 measured amorphous metals with under 40% of Mn, Fe and Co. It was about 10% low on average, and the root-mean-square error of the logarithm was 26% (32% among films), against 53% for one constant. By a split made afterwards, the 71 that are based on transition metals give 21% against 28%, with 83% of clearly different pairs in the right order, where our bar is 85%. All ten that measure over 300 µΩ cm came out at 0.4 to 0.7 of that. Only one of the 93 held nitrogen, and none was a boride or phosphide of an early transition metal.", "numerical_tests": "In tests on other cells, a 4×4×4 mesh moved seven resistivities by −2 to +7%. In PBEsol, 200 atoms moved three glasses' by about 1%, and raised a better conductor's by 19%. Our own sum on VASP's matrix elements agreed within 3% in three cells, in r²SCAN and PBEsol.", "cautions": ["Some of these results are doubtful; see the notes after them."], "at_300_k_microohm_cm": 213.0, "its_standard_error_over_the_cells": 7.0, "by_cell_microohm_cm": {"1": 209.0, "2": 232.0, "3": 204.0, "4": 209.0, "5": 195.0, "6": 235.0}, "at_other_broadenings_microohm_cm": {"0.05 eV": 230.0, "0.2 eV": 202.0, "0.4 eV": 192.0}, "notes_on_the_results": {"cautions": ["In cells 1, 2, 3, 4 and 5, the program found no broadening at which the conductivity is level at 300 K.", "The ten checked alloys that were calculated at over 200 µΩ cm came out at 0.5 to 1.4 of their measured values, and mostly too low."]}}, "thermal_conductivity": {"method": "The electrons' part is from the same Kubo–Greenwood sums, in r²SCAN without spin, by our plane-wave PAW DFT code. The vibrations' part is by the harmonic theory of Allen and Feldman, in r²SCAN without spin, by our plane-wave PAW DFT code. That relaxed the atoms of cells 1 and 2 again, and found the force constants by perturbation theory, at 500 eV and Γ with the levels smeared by 0.2 eV. They were interpolated to 4×4×4 wavevectors, and the theory's delta function was given a standard deviation of 0.53 meV. The structure is frozen at every temperature. Anharmonicity and the long free paths of sound waves are left out.", "known_error": "It failed our check on 17 totals from laboratories, with a root-mean-square error of the logarithm of 44%, against 42% for a guess from one resistivity for all. Without one paper's three Fe–Sn films, whose values are indirect, those are 27 and 39%. By a split made afterwards, the seven non-magnetic ones, all bulk glasses of Zr or Pd, give 9 and 15%, but are too few to judge by. The electrons' part has the resistivity's error. In five non-magnetic glasses the vibrations' part was 0.4 to 0.8 of what the measured total leaves after the Wiedemann–Franz law. Only room temperature was compared.", "total_at_300_k_w_per_m_k": 3.98, "electrons_part_at_300_k_w_per_m_k": 3.49, "their_lorenz_number_v2_per_k2": 2.48e-08, "vibrations_part_at_300_k_w_per_m_k": 0.5, "total_by_temperature_w_per_m_k": {"100 K": 1.55, "150 K": 2.18, "200 K": 2.78, "250 K": 3.38, "300 K": 3.98, "400 K": 5.2, "500 K": 6.44, "600 K": 7.69}}, "thermopower": {"method": "The same Kubo–Greenwood sums, in r²SCAN without spin, by our plane-wave PAW DFT code.", "known_error": "It isn't converged in the mesh or the broadening, and halving or doubling that flipped its sign in about a third of 270 alloys. In three papers' nine glasses, eight of them based on Ca or Ga, its sign was right, and its root-mean-square error was 4 µV/K, against 6 for guessing zero. It didn't follow their changes with composition.", "at_300_k_microvolt_per_k": -0.8, "its_standard_error_over_the_cells": 3.0, "at_other_broadenings_microvolt_per_k": {"0.05 eV": -2.4, "0.2 eV": 0.9}}, "density_of_states": {"method": "Our sums over the same levels, in r²SCAN without spin, by our plane-wave PAW DFT code, each broadened by exp(−x²/s²) with s = 0.15 eV, and counting both spins.", "known_error": "It wasn't checked against measurements. A measured Sommerfeld coefficient is larger than the bare one, by the electrons' coupling to vibrations and spins.", "at_the_fermi_level_per_ev_and_atom": 0.45, "bare_sommerfeld_coefficient_mj_per_k2_and_mole_of_atoms": 1.1, "by_depth_below_the_fermi_level_per_ev_and_atom": {"0.5 eV": 0.57, "1 eV": 0.66, "1.5 eV": 0.67, "2 eV": 0.7, "2.5 eV": 0.98, "3 eV": 1.29, "3.5 eV": 1.4, "4 eV": 1.45, "4.5 eV": 1.05, "5 eV": 0.57, "5.5 eV": 0.49, "6 eV": 0.54, "6.5 eV": 0.49, "7 eV": 0.43, "7.5 eV": 0.39, "8 eV": 0.3}}, "thermodynamics": {"method": "Our harmonic sums over the modes of cells 1 and 2, in r²SCAN without spin, by our plane-wave PAW DFT code, at constant volume and with no part for electrons or spins.", "known_error": "They weren't checked against measurements. They leave out anharmonicity, expansion, the glass transition and the configurational entropy.", "heat_capacity_j_per_g_k": {"100 K": 0.125, "150 K": 0.156, "200 K": 0.174, "250 K": 0.187, "300 K": 0.195, "400 K": 0.205, "500 K": 0.21, "600 K": 0.214}, "vibrational_entropy_at_300_k_j_per_k_and_mole_of_atoms": 31.3, "zero_point_energy_mev_per_atom": 42.1}, "run_times": ["r²SCAN ground state and Kubo–Greenwood sums in our DFT code, 6 runs (100 atoms): 243 to 282 s each on 16 vCPUs (AMD EPYC).", "r²SCAN relaxation, perturbation theory and Allen–Feldman sums in our DFT code, 2 runs (100 atoms): 695 to 759 s each on 16 vCPUs (AMD EPYC)."]}